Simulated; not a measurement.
{"formula": "Ca4Al6O12S", "space_group": "I-43m", "property": "Seebeck coefficient against doping and temperature", "of": {"carriers": "electrons"}, "method": {"name": "Boltzmann equation at a constant relaxation time, on HSE06's bands with spin–orbit coupling, as our own script fitted them to its levels and r²SCAN's", "program": "The DFT code and BoltzTraP2 26.3.1"}, "notes": ["BoltzTraP2 interpolated the bands from 26 k-points that symmetry leaves distinct, and misses further points near the edges by about 1 meV.", "Each mass is that of one parabolic band with as many electrons and the same conductivity or Seebeck coefficient.", "While one sign of carrier conducts, the coefficient depends on how the relaxation time changes with energy, and not on its length. The second set of values has scattering in proportion to the density of states, which in doped crystals missed measurements by more, nearly always falling short, and sometimes had the wrong sign.", "The highest power factor is sought among the dopings of 10¹⁷ to 10²¹ per cm³ that give the coefficient the carriers' own sign, and leave the Fermi level within 0.5 eV of the gap.", "Doping only moves the Fermi level in the static crystal's bands, which is crude at 10²¹ per cm³. Phonon drag and polarons are left out, and whether the crystal can be so doped or so heated isn't calculated.", "The remaining notes are on the crystal's structure and ground state.", "The gap in r²SCAN is typically 20 to 30% too narrow, by our tests."], "caution": "Some of these results are doubtful; see the notes after them.", "values": {"net_doping_per_cm3": [1e+18, 1e+19, 1e+20, 1e+21], "seebeck_coefficient_microvolt_per_K": {"300 K": [-389, -199, -61, null], "600 K": [-478, -283, -113, null], "900 K": [-531, -335, -153, null]}, "seebeck_coefficient_with_scattering_by_density_of_states_microvolt_per_K": {"300 K": [-340, -158, -40, null], "600 K": [-430, -238, -79, null], "900 K": [-482, -287, -112, null]}, "conductivity_over_relaxation_time_1e18_per_ohm_m_s": {"300 K": [0.063, 0.63, 6.0, null], "600 K": [0.062, 0.61, 6.0, null], "900 K": [0.06, 0.6, 5.9, null]}, "fermi_level_above_the_conduction_band_bottom_eV": {"300 K": [-0.05, 0.02, 0.17, null], "600 K": [-0.16, -0.03, 0.16, null], "900 K": [-0.29, -0.1, 0.14, null]}, "conductivity_mass_in_electron_masses": {"300 K": [0.45, 0.45, 0.47, null], "600 K": [0.46, 0.46, 0.47, null], "900 K": [0.47, 0.47, 0.48, null]}, "seebeck_mass_in_electron_masses": {"300 K": [0.44, 0.44, 0.45, null], "600 K": [0.44, 0.44, 0.45, null], "900 K": [0.45, 0.45, 0.45, null]}, "highest_power_factor_over_relaxation_time_1e10_W_per_m_K2_s": {"300 K": 2.8, "600 K": 7.7, "900 K": 14}, "doping_at_that_power_factor_per_cm3": {"300 K": 3e+19, "600 K": 7e+19, "900 K": 1e+20}, "seebeck_coefficient_at_that_power_factor_microvolt_per_K": {"300 K": -130, "600 K": -132, "900 K": -135}, "gap_of_these_bands_eV": 4.93}, "structure": {"cell": {"a": 9.023}, "sites": [["Ca", "8c", 0.1777, 0.1777, 0.1777], ["Al", "12d", 0.25, 0.5, 0], ["O", "24g", 0.1461, 0.1461, 0.4253], ["S", "2a", 0, 0, 0]], "relaxed_in": "r²SCAN", "starting_structure": "a calculated one from the Materials Project"}, "ground_state": {"method": "r²SCAN", "program": "dft", "energy_above_hull_meV_per_atom": 11, "magnetic_order": "none"}, "notes_on_the_results": {"notes": ["The bands are r²SCAN's, corrected by a fit to HSE06's own levels at 29 k-points. Near the edges the fit misses a point that is left out of it by about 1 meV, on average.", "The bands have a gap of 4.93 eV, against a gap of 4.23 eV in r²SCAN with spin–orbit coupling.", "Within 0.3 eV of their bottom, the conduction bands have minima at Γ (one valley).", "A null Seebeck coefficient at one doping is where the Fermi level would lie over 0.5 eV beyond the gap, which wasn't calculated."], "on_the_method": {"known_error": "In our only tests with gaps over 1 eV in r²SCAN, on three oxides and TiCoSb, whose gaps reach 2.2 eV, it fell short of all 14 measured coefficients, typically by a third."}}, "run_times": {"this_property": ["r²SCAN+SOC single point with band energies, 4 runs (23 atoms, 3×3×3 k-mesh): from 13 s (bands at 4 k-points) to 35 s (bands at 28 k-points) on 16 vCPUs (AMD EPYC), summing to 85 s.", "Gaussian-process model of a hybrid's correction to the bands, 3 runs: 1 s each on 4 vCPUs (AMD EPYC), summing to 3 s.", "HSE06+SOC single point with band energies, 3 runs (23 atoms, 3×3×3 k-mesh, light settings): from 2.8 min (bands at 7 k-points) to 3.3 min (bands at 9 k-points) on 32 vCPUs (AMD EPYC), summing to 9.1 min.", "BoltzTraP2, band interpolation and Boltzmann transport (23 atoms, 14 bands, 26 irreducible k-points): 3 s on 4 vCPUs (AMD EPYC).", "BoltzTraP2, band interpolation and search for valleys (23 atoms, 14 bands, 26 irreducible k-points): 2 s on 4 vCPUs (AMD EPYC).", "Together these used 5.2 vCPU-hours."]}}